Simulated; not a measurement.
{"molecule": "ReCl", "what": "How rhenium monochloride ionises, takes up an electron and breaks into ions, in the gas", "formula": "ClRe", "about": "Each species is calculated as one molecule in vacuum, in its lowest form found. Molecules are chosen to fill series, and some have never been made.", "series": ["The ions of MCl, in the gas", "The ions of ReX, in the gas", "The ions of ReOₙCl, in the gas", "The ions of ReClₙ, in the gas", "Ions by the loss of Cl from MCl, in the gas", "Ions by the loss of X from ReX, in the gas", "Ions by the loss of Cl from ReOₙCl, in the gas", "Ions by the loss of Cl from ReClₙ, in the gas"], "method": {"program": "PySCF 2.15.1, with density fitting. Our own code converges most of its orbitals, by direct minimisation, moves the atoms, and does some of its sums in a faster order.", "structures": "Relaxed in ωB97X-D3(BJ) and def2-TZVP (def2-SVP on C and H past 12 atoms), with core potentials beyond Kr, and with diffuse s and p functions for an anion. Differences of its forces gave the harmonic vibrations. Hirshfeld's charges and spins rest on spherical, spin-restricted Hartree–Fock atoms in their ground configurations, with fractional fillings.", "search": "A neutral's shapes, conformers and spins were searched with the learned potential OrbMol-v2, and then with DFT. Each ion was relaxed in its likely spins, first in def2-SVP, from the neutral's structure, from forms that the potential proposed and, with up to 8 atoms, from stretched and bent ones. It's the lowest form that any start reached, even if its bonds changed. Other isomers weren't searched for, and may lie lower.", "energies": "Differences of single points on those structures, with all electrons and scalar relativity (X2C), in x2c-TZVPPall with diffuse s, p and d functions (on H, x2c-TZVPall with a diffuse s). Each electronic state is the lowest found in ωB97X-D3(BJ), and the other methods start from it. Open shells are unrestricted, and so is a singlet where that was found to lower it. The main method is ωB97M-V, whose VV10 term is added after convergence, and B2GP-PLYP is a double hybrid. Each species has the spin that is lowest in ωB97M-V, unless all three other functionals put another lower. PBE0, and r²SCAN more so, tend to spread a hole or an extra electron too widely, which makes such ions too stable. An anion counts only if it holds its electron, in ωB97M-V and at its own structure, since the energy of one that doesn't depends on the basis.", "CCSD(T)": "On BHandHLYP's determinant of the same state, in x2c-QZVPPall with diffuse s to f functions (on H, x2c-TZVPPall with diffuse s and p). The empty orbitals are cut to the natural ones with fillings over about 10⁻⁴, and MP2 adds the rest. The valence is correlated, with the outer core of groups 1 to 12 and the filled d shell of groups 13 and 14. It isn't extrapolated to a complete basis.", "shared_terms": "Every method's value includes the same spin–orbit shift, from two-component X2C with Boettger's screening, in a split-valence basis, with 30% exact and 70% non-collinear Slater exchange, whose spin part is scaled where a transition metal's spin would otherwise change. In tests that scaling itself lowered a state by up to 0.14 eV (2% of an ionisation energy), and which states had it isn't recorded. The shift can also miss much of a degenerate level's lowering, which matters most in small radicals of heavy metals. Adiabatic values and thresholds are for 0 K, with the same unscaled zero-point energies. Vertical ones have none. An affinity is positive where the anion lies below the neutral.", "neutrals_whose_search_was_refined_in_PBE0-D3(BJ)_in_dft": ["ReCl"]}, "checks_against_measurements": ["On 24 measured vertical ionisation energies of transition metals' compounds (d⁰ and d¹⁰ halides and oxides, metallocenes and two carbonyls), ωB97M-V is off by a mean of 0.22 eV (2.3%), which passes the limit of 5% that was set beforehand, as do its trends. It had no case like this one, so this counts as unchecked.", "On 23 measured adiabatic ionisation energies of transition metals' compounds (small oxides, carbonyls, Cp compounds and three monofluorides), ωB97M-V is off by a mean of 0.22 eV (2.9%), which passes the limit of 5% that was set beforehand, as do its trends. It had no case like this one, so this counts as unchecked.", "On 36 measured adiabatic electron affinities of transition metals' compounds (mostly oxides and carbonyls, with only two halides), ωB97M-V is off by a mean of 0.20 eV (9.8%), which passes the limit of 12% that was set beforehand, as do its trends. It had no case like this one, so this counts as unchecked.", "On 14 measured vertical detachment energies (two thirds of them of metal halides' closed-shell anions), ωB97M-V is off by a mean of 0.13 eV (2.7%), but that is too few to judge. It gave no value for 1 more. Its mean signed error is -2.0%, and its largest is 0.22 eV. Its differences between related molecules are 17% off, and 5 of the 5 that are clearly not zero have the right sign. The other methods' mean errors are PBE0-D3(BJ) 11.1% on 14, r²SCAN-D4 15.0% on 14, B2GP-PLYP-D3(BJ) 5.4% on 14, CCSD(T) 1.2% on 14.", "On 16 measured thresholds of dissociative ionisation (of halomethanes, three hydrides and three carbonyls), ωB97M-V is off by a mean of 0.25 eV (2.1%), which passes the limit of 3% that was set beforehand, as do its trends. It had no case like this one, so this counts as unchecked.", "Vertical affinities and the other thresholds have no check of their own."], "check_of_the_search": "120 of these molecules, of up to 25 atoms, were drawn at random and calculated again from other starts, with twice the search. Of 63 main-group ones, 59 kept their ionisation energies and adiabatic affinity within 0.05 eV (about 0.5% of an ionisation energy), and in 1 a value changed by over 0.2 eV or only one search found the ion. Of 57 with a transition metal, 54 kept their ionisation energies and adiabatic affinity within 0.05 eV (about 0.5% of an ionisation energy), and in none a value changed by over 0.2 eV or only one search found the ion.", "check_in_a_second_code": "Psi4 1.11 repeated ωB97M-V's single points for 56 small molecules drawn at random, from its own first guess and with no search for the electronic state. Of 99 adiabatic ionisation energies and affinities, 88 agree within 0.02 eV (about 0.2% of an ionisation energy, or 1% of an affinity), and 9 differ by over 0.1 eV. In 8 of those Psi4's total energies are the higher, as they would be if it stopped in a higher state. The median difference is 0.3 meV. ", "doubts": ["Some of these results are doubtful; see the notes after them."], "ionisation": {"vertical_ionisation_energy": {"eV": {"ωB97M-V": 8.15, "PBE0-D3(BJ)": 7.77, "r²SCAN-D4": 7.68, "B2GP-PLYP-D3(BJ)": 7.97, "CCSD(T)": 7.93}, "agreement": "They agree on its sign, and span 0.47 eV (6% of ωB97M-V's).", "of_which_eV": {"spin–orbit": 0.3}}, "adiabatic_ionisation_energy": {"eV": {"ωB97M-V": 8.14, "PBE0-D3(BJ)": 7.75, "r²SCAN-D4": 7.66, "B2GP-PLYP-D3(BJ)": 7.96, "CCSD(T)": 7.92}, "agreement": "They agree on its sign, and span 0.48 eV (6% of ωB97M-V's).", "of_which_eV": {"zero-point": 0.0, "spin–orbit": 0.29}}, "the_ion's_relaxation_from_the_neutral's_structure_in_ωB97M-V_eV": -0.01, "the_orbital_that_is_emptied_in_ωB97M-V": {"percent_on": {"Re 6s": 73, "Re 5d": 25}, "rms_radius_Å": 1.7, "without_that_electron_it_is_a": "sextet"}}, "attachment": {"vertical_electron_affinity": {"eV": {"ωB97M-V": 1.26, "PBE0-D3(BJ)": 1.33, "r²SCAN-D4": 1.37, "B2GP-PLYP-D3(BJ)": 1.29, "CCSD(T)": 1.42}, "agreement": "They agree on its sign, and span 0.16 eV (13% of ωB97M-V's).", "of_which_eV": {"spin–orbit": -0.28}}, "adiabatic_electron_affinity": {"eV": {"ωB97M-V": 1.55, "PBE0-D3(BJ)": 1.55, "r²SCAN-D4": 1.59, "B2GP-PLYP-D3(BJ)": 1.55, "CCSD(T)": 1.72}, "agreement": "They agree on its sign, and span 0.17 eV (11% of ωB97M-V's).", "of_which_eV": {"zero-point": 0.01, "spin–orbit": -0.3}}, "anion's_vertical_detachment_energy": {"eV": {"ωB97M-V": 2.04, "PBE0-D3(BJ)": 1.7, "r²SCAN-D4": 1.62, "B2GP-PLYP-D3(BJ)": 1.93, "CCSD(T)": 1.9}, "agreement": "They agree on its sign, and span 0.42 eV (21% of ωB97M-V's).", "of_which_eV": {"spin–orbit": 0.0}}, "the_ion's_relaxation_from_the_neutral's_structure_in_ωB97M-V_eV": -0.3, "the_extra_electron's_orbital_in_the_relaxed_anion_in_ωB97M-V": {"percent_on": {"Re 6s": 78, "Re 5d": 15, "beyond the free atoms' filled and partly filled shells": 4}, "rms_radius_Å": 2.1, "without_that_electron_it_is_a": "septet"}}, "breaking": {"a_threshold_is": "The least energy that an electron has to bring, for two parts at rest in their lowest forms. An ion can appear later than that, since no barrier or rate of breaking is calculated, and attachment happens only at the molecule's resonances, which aren't calculated either. A negative threshold means that the step gives out energy. To break a bond into neutrals or an ion pair, an electron usually has to excite the molecule first, which can take several eV more than the energy given. Only the breaks that are listed were calculated, and another, such as one within a ligand or the loss of H2 or HX, may need less.", "breaks": [{"parts": [{"species": "Re", "name": "rhenium atom", "spins": {"Re": "sextet", "Re⁺": "septet"}, "in_ωB97M-V_eV": {"adiabatic ionisation energy": 7.96}, "notes": ["No form of Re⁻ was found that holds its electron and lies less than 1 eV above Re, in ωB97X-D3(BJ) and without zero-point energy."]}, {"species": "Cl", "name": "chlorine atom", "spins": {"Cl": "doublet", "Cl⁺": "triplet", "Cl⁻": "singlet"}, "in_ωB97M-V_eV": {"adiabatic ionisation energy": 12.99, "adiabatic electron affinity": 3.59}}], "thresholds": [{"bond dissociation energy at 0 K": "ReCl → Re + Cl", "eV": {"ωB97M-V": 3.38, "PBE0-D3(BJ)": 3.49, "r²SCAN-D4": 3.64, "B2GP-PLYP-D3(BJ)": 3.34, "CCSD(T)": 3.18}, "agreement": "They agree on its sign, and span 0.46 eV (14% of ωB97M-V's).", "of_which_eV": {"zero-point": -0.03, "spin–orbit": 0.29}}, {"dissociative ionisation": "e⁻ + ReCl → Re⁺ + Cl + 2 e⁻", "eV": {"ωB97M-V": 11.34, "PBE0-D3(BJ)": 11.0, "r²SCAN-D4": 11.0, "B2GP-PLYP-D3(BJ)": 11.17, "CCSD(T)": 10.89}, "agreement": "They agree on its sign, and span 0.45 eV (4% of ωB97M-V's).", "of_which_eV": {"zero-point": -0.03, "spin–orbit": 0.32}, "dissociation_energy_of_ReCl⁺_into_these_in_ωB97M-V_eV": 3.21}, {"dissociative ionisation": "e⁻ + ReCl → Re + Cl⁺ + 2 e⁻", "eV": {"ωB97M-V": 16.36, "PBE0-D3(BJ)": 16.47, "r²SCAN-D4": 16.67, "B2GP-PLYP-D3(BJ)": 16.22, "CCSD(T)": 16.08}, "agreement": "They agree on its sign, and span 0.59 eV (4% of ωB97M-V's).", "of_which_eV": {"zero-point": -0.03, "spin–orbit": 0.31}, "dissociation_energy_of_ReCl⁺_into_these_in_ωB97M-V_eV": 8.23}, {"dissociative attachment": "e⁻ + ReCl → Re + Cl⁻", "eV": {"ωB97M-V": -0.21, "PBE0-D3(BJ)": -0.03, "r²SCAN-D4": 0.07, "B2GP-PLYP-D3(BJ)": -0.17, "CCSD(T)": -0.35}, "agreement": "They disagree on its sign, and span 0.42 eV (200% of ωB97M-V's).", "of_which_eV": {"zero-point": -0.03, "spin–orbit": 0.33}, "dissociation_energy_of_ReCl⁻_into_these_in_ωB97M-V_eV": 1.34}, {"ion pair": "e⁻ + ReCl → Re⁺ + Cl⁻ + e⁻", "eV": {"ωB97M-V": 7.76, "PBE0-D3(BJ)": 7.48, "r²SCAN-D4": 7.43, "B2GP-PLYP-D3(BJ)": 7.67, "CCSD(T)": 7.37}, "agreement": "They agree on its sign, and span 0.39 eV (5% of ωB97M-V's).", "of_which_eV": {"zero-point": -0.03, "spin–orbit": 0.36}}]}], "notes": ["In ωB97M-V the lowest dissociative ionisation here is e⁻ + ReCl → Re⁺ + Cl + 2 e⁻, at 11.34 eV. It's the lowest in the other methods too."]}, "structures": [{"species": "ReCl", "spin": "quintet", "⟨S²⟩_in_ωB97M-V": 6.08, "spins_relaxed": ["quintet", "septet"], "electronic_energies_of_other_low_spins_over_this_one_eV": {"septet": {"ωB97M-V": 0.16, "PBE0-D3(BJ)": -0.19, "r²SCAN-D4": -0.31, "B2GP-PLYP-D3(BJ)": 0.05}}, "in_ωB97X-D3(BJ)": {"parts": [{"part": "Re", "count": 1, "Hirshfeld_charge_e": 0.15, "Hirshfeld_spin": 3.81}, {"part": "Cl", "count": 1, "distances_Å": {"Re–Cl": 2.198}, "Hirshfeld_charge_e": -0.15, "Hirshfeld_spin": 0.19}], "zero_point_energy_eV": 0.026, "harmonic_wavenumbers_cm⁻¹": "420", "atoms_Å": "Re 0.000 0.000 0.000; Cl -1.325 -1.741 -0.217"}}, {"species": "ReCl⁺", "spin": "sextet", "⟨S²⟩_in_ωB97M-V": 8.76, "spins_relaxed": ["doublet", "quartet", "sextet"], "starts_relaxed": {"by DFT": 6}, "in_ωB97X-D3(BJ)": {"parts": [{"part": "Re", "count": 1, "Hirshfeld_charge_e": 0.95, "Hirshfeld_spin": 4.71}, {"part": "Cl", "count": 1, "distances_Å": {"Re–Cl": 2.167}, "Hirshfeld_charge_e": 0.05, "Hirshfeld_spin": 0.29}], "zero_point_energy_eV": 0.029, "harmonic_wavenumbers_cm⁻¹": "465", "atoms_Å": "Re 0.000 0.000 0.000; Cl -1.318 -1.705 -0.233"}}, {"species": "ReCl⁻", "spin": "sextet", "⟨S²⟩_in_ωB97M-V": 8.78, "spins_relaxed": ["doublet", "quartet", "sextet"], "starts_relaxed": {"by DFT": 6}, "in_ωB97X-D3(BJ)": {"parts": [{"part": "Re", "count": 1, "Hirshfeld_charge_e": -0.53, "Hirshfeld_spin": 4.82}, {"part": "Cl", "count": 1, "distances_Å": {"Re–Cl": 2.452}, "Hirshfeld_charge_e": -0.47, "Hirshfeld_spin": 0.18}], "zero_point_energy_eV": 0.014, "harmonic_wavenumbers_cm⁻¹": "227", "atoms_Å": "Re 0.000 0.000 0.000; Cl -1.491 -1.929 -0.264"}}], "notes_on_the_results": {"doubts": ["ωB97M-V is 0.45 eV from CCSD(T) for e⁻ + ReCl → Re⁺ + Cl + 2 e⁻ (and over 0.35 eV for 1 more threshold), so the main value is unsure.", "The spin–orbit shift, which is only rough for a transition metal's ions, is 0.36 eV for e⁻ + ReCl → Re⁺ + Cl⁻ + e⁻ (and over 0.1 eV for the vertical electron affinity, the adiabatic ionisation energy, the vertical ionisation energy, the adiabatic electron affinity and 4 more thresholds).", "The methods disagree on the spin of ReCl: the septet is lower in PBE0-D3(BJ) and r²SCAN-D4, by up to 0.31 eV. The relaxed ReCl is taken as the quintet in every method.", "The methods disagree on the spin of ReCl: in CCSD(T) the septet, at the anion's structure, is 0.11 eV below the relaxed quintet that is given, in electronic energy.", "In PBE0-D3(BJ), r²SCAN-D4 and CCSD(T) the adiabatic affinity is above the vertical detachment energy, by up to 0.26 eV in electronic energy, which a method's own lowest structures and states couldn't give. These are single points on ωB97X-D3(BJ)'s, so at least one of the two values is poor there."]}, "run_times": ["ωB97X-D3(BJ) relaxations of a neutral species, with its vibrations, and its single points in four functionals and with spin–orbit coupling, and its ions at that structure, its Hartree–Fock orbitals and its dipole in small fields, in PySCF, 3 runs (1 to 2 atoms): 20 to 367 s each on 4 vCPUs (AMD EPYC).", "CCSD(T) in a quadruple-zeta basis, in PySCF, 3 runs (2 atoms): 93 to 316 s each on 8 vCPUs (AMD EPYC).", "ωB97X-D3(BJ) relaxations of a cation, with its vibrations, and its single points in four functionals and with spin–orbit coupling, in PySCF, 3 runs (1 to 2 atoms): 14 to 158 s each on 4 vCPUs (AMD EPYC).", "ωB97X-D3(BJ) relaxations of an anion, with its vibrations, and its single points in four functionals and with spin–orbit coupling, in PySCF, 2 runs (1 to 2 atoms): 13 to 160 s each on 4 vCPUs (AMD EPYC).", "CCSD(T) in a quadruple-zeta basis, in PySCF, 5 runs (1 atoms): 6 to 49 s each on 4 vCPUs (AMD EPYC).", "ωB97X-D3(BJ) relaxations of an anion, in PySCF (1 atoms): 19 s on 4 vCPUs (AMD EPYC)."]}